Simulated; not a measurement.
{"formula": "K2Li2PuS4", "space_group": "C2/m", "property": "altermagnetism and spin splitting", "method": {"name": "r²SCAN", "program": "dft", "known_error": "Its classing of a given order agreed with a second analysis for all 137 antiferromagnets in our tests, so it is as sure as the calculated order and structure."}, "notes": ["These values belong to the calculated collinear order, which may well not be the real one, and another order would have others.", "The values leave out spin–orbit coupling.", "The remaining notes are on the crystal's structure and ground state.", "A partly filled 5f shell has several states in r²SCAN, and a calculation can end in one that is up to 0.1 eV per atom above the lowest, with another gap and another ranking of the magnetic orders.", "The moments on plutonium are the spins alone, without the orbital moment, which opposes the spin and is usually as large or larger. The real moments on plutonium, and their order, may be quite different, or they may vanish. With five 5f electrons plutonium's real moment is about 1 μB at most, and with six it is zero, so a larger spin here doesn't mean a larger real moment.", "r²SCAN puts the filled 5f levels of plutonium too high and the empty ones too low, so the real gap may be much wider than r²SCAN's.", "With spin–orbit coupling a gap in r²SCAN is usually too narrow, so it needn't be nearer the real one than the gap without.", "r²SCAN can choose the wrong magnetic order, or give one to a crystal that really has none."], "values": {"is_altermagnet": false, "largest_spin_moment_within_a_sphere_μB": 4.02}, "structure": {"cell": {"a": 14.696, "b": 4.075, "c": 7.438, "beta": 110.31}, "sites": [["K", "4i", 0.1379, 0, 0.5618], ["Li", "4i", 0.3179, 0, 0.012], ["Pu", "2a", 0, 0, 0], ["S", "4i", 0.1949, 0, 0.1692], ["S", "4i", 0.4833, 0, 0.2305]], "relaxed_in": "r²SCAN", "starting_structure": "a calculated one from the Alexandria database"}, "ground_state": {"method": "r²SCAN", "program": "dft", "energy_above_hull_meV_per_atom": 3, "magnetic_order": "antiferromagnetic"}, "notes_on_the_results": {"notes": ["In the calculated order, spins are opposed in all of the Pu–Pu pairs at 4.07 Å. The real crystal's pattern can be another.", "It isn't an altermagnet, since a translation takes one spin's atoms to the other's, which makes the two spins' bands the same at every k-point. None of the orders that were searched is one."]}}